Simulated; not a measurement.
{"formula": "CaAgScSe3", "space_group": "P2_1/m", "property": "band gap under pressure", "method": {"name": "r²SCAN, from cells of slightly less and more volume with the shape and atoms relaxed, at 0 K", "program": "dft", "known_error": "In our tests of r²SCAN on nine mostly stiff crystals without moments, the gap's dE/d ln V was on average 1.0 eV from the measured one and its dE/dP 7 meV per GPa, though a soft crystal's error per GPa can be many times that."}, "notes": ["The remaining notes are on the crystal's structure and ground state.", "r²SCAN puts Cu's and Ag's filled d levels too high, so such a compound's gap is typically 0.6 to 1.1 eV too narrow, and can close."], "caution": "Some of these results are doubtful; see the notes after them.", "structure": {"cell": {"a": 7.721, "b": 3.967, "c": 9.338, "beta": 105.1}, "sites": [["Ag", "2e", 0.0975, 0.25, 0.0887], ["Ca", "2e", 0.2277, 0.25, 0.7718], ["Sc", "2e", 0.6819, 0.25, 0.6636], ["Se", "2e", 0.0803, 0.25, 0.3604], ["Se", "2e", 0.5696, 0.25, 0.3603], ["Se", "2e", 0.7033, 0.25, 0.9683]], "relaxed_in": "r²SCAN", "starting_structure": "a calculated one from the Open Quantum Materials Database"}, "values": {"gap_slope_with_pressure_meV_per_GPa": null, "gap_slope_with_log_volume_eV": null, "least_direct_gap_slope_with_log_volume_eV": null, "hydrostatic_bulk_modulus_GPa": null}, "ground_state": {"method": "r²SCAN", "program": "dft", "energy_above_hull_meV_per_atom": 50, "band_gap_eV": 0.8, "magnetic_order": "none"}, "notes_on_the_results": {"notes": ["Under pressure the cell has a strain that costs next to nothing, so no slope is given.", "Its elastic constants didn't settle whether the structure is mechanically stable, and these results are for it with its symmetry kept."]}, "run_times": {"this_property": ["r²SCAN relaxation in a fixed cell, 5 runs (12 atoms, 140 k-points): from 16 s (3 steps) to 33 s (5 steps) on 16 vCPUs (AMD EPYC), summing to 2.2 min."]}}